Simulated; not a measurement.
{"formula": "MgCrO4", "space_group": "Cmcm", "property": "Seebeck coefficient against doping and temperature", "of": {"carriers": "electrons"}, "method": {"name": "Boltzmann equation at a constant relaxation time, on HSE06's bands with spin–orbit coupling, as our own script fitted them to its levels and r²SCAN's", "program": "The DFT code and BoltzTraP2 26.3.1"}, "notes": ["BoltzTraP2 interpolated the bands from 121 k-points that symmetry leaves distinct, and misses further points near the edges by about 1 meV.", "Each mass is that of one parabolic band with as many electrons and the same conductivity or Seebeck coefficient.", "The values without an axis are for grains of all orientations side by side.", "While one sign of carrier conducts, the coefficient depends on how the relaxation time changes with energy, and not on its length. The second set of values has scattering in proportion to the density of states, which in doped crystals missed measurements by more, nearly always falling short, and sometimes had the wrong sign.", "Doping only moves the Fermi level in the static crystal's bands, which is crude at 10²¹ per cm³. Phonon drag and polarons are left out, and whether the crystal can be so doped or so heated isn't calculated.", "The remaining notes are on the crystal's structure and ground state.", "In a chromate or an alkali metal's vanadate, the gap in r²SCAN can be too wide, as four were by 15 to 23% in our tests."], "caution": "Some of these results are doubtful; see the notes after them.", "structure": {"cell": {"a": 5.485, "b": 8.314, "c": 6.345}, "sites": [["Mg", "4a", 0, 0, 0], ["Cr", "4c", 0, 0.3587, 0.25], ["O", "8f", 0, 0.2467, 0.0438], ["O", "8g", 0.2479, 0.973, 0.25]], "relaxed_in": "r²SCAN", "starting_structure": "a calculated one from the Materials Project"}, "values": {"net_doping_per_cm3": [1e+18, 1e+19, 1e+20, 1e+21], "seebeck_coefficient_microvolt_per_K": {"300 K": [-649, -451, -260, -116], "600 K": [-763, -565, -369, -188], "900 K": [-818, -620, -422, -231]}, "seebeck_coefficient_with_scattering_by_density_of_states_microvolt_per_K": {"300 K": [-580, -382, -192, -52], "600 K": [-680, -482, -286, -111], "900 K": [-741, -542, -345, -158]}, "seebeck_coefficient_by_axis_microvolt_per_K": {"a": {"300 K": [-681, -484, -293, -144], "600 K": [-798, -600, -403, -214], "900 K": [-842, -644, -446, -249]}, "b": {"300 K": [-641, -443, -251, -98], "600 K": [-740, -542, -346, -163], "900 K": [-796, -598, -400, -209]}, "c": {"300 K": [-643, -445, -255, -116], "600 K": [-764, -566, -370, -191], "900 K": [-821, -623, -425, -234]}}, "conductivity_over_relaxation_time_1e18_per_ohm_m_s": {"300 K": [0.0095, 0.095, 0.94, 8.7], "600 K": [0.0083, 0.083, 0.83, 7.8], "900 K": [0.0068, 0.068, 0.67, 6.4]}, "conductivity_over_relaxation_time_by_axis_1e18_per_ohm_m_s": {"a": {"300 K": [0.0049, 0.05, 0.51, 6.1], "600 K": [0.0058, 0.058, 0.59, 6.2], "900 K": [0.0055, 0.055, 0.55, 5.4]}, "b": {"300 K": [0.012, 0.12, 1.2, 10], "600 K": [0.0091, 0.091, 0.9, 7.8], "900 K": [0.0067, 0.067, 0.66, 5.9]}, "c": {"300 K": [0.012, 0.12, 1.1, 10], "600 K": [0.01, 0.1, 0.99, 9.3], "900 K": [0.0082, 0.082, 0.82, 7.7]}}, "fermi_level_above_the_conduction_band_bottom_eV": {"300 K": [-0.13, -0.07, 0.0, 0.1], "600 K": [-0.32, -0.2, -0.08, 0.06], "900 K": [-0.55, -0.37, -0.19, 0.0]}, "conductivity_mass_in_electron_masses": {"300 K": [3.0, 3.0, 3.0, 3.2], "600 K": [3.4, 3.4, 3.4, 3.6], "900 K": [4.2, 4.2, 4.2, 4.4]}, "seebeck_mass_in_electron_masses": {"300 K": [3.3, 3.3, 3.4, 4.3], "600 K": [4.0, 4.0, 4.1, 4.3], "900 K": [4.1, 4.1, 4.1, 4.2]}, "highest_power_factor_over_relaxation_time_1e10_W_per_m_K2_s": {"300 K": 12, "600 K": 27, "900 K": 34}, "doping_at_that_power_factor_per_cm3": {"300 K": 1e+21, "600 K": 1e+21, "900 K": 1e+21}, "seebeck_coefficient_at_that_power_factor_microvolt_per_K": {"300 K": -116, "600 K": -188, "900 K": -231}, "gap_of_these_bands_eV": 3.78}, "ground_state": {"method": "r²SCAN", "program": "dft", "energy_above_hull_meV_per_atom": 0, "magnetic_order": "none"}, "notes_on_the_results": {"notes": ["The bands are r²SCAN's, corrected by a fit to HSE06's own levels at 43 k-points. Near the edges the fit misses a point that is left out of it by about 1 meV, on average.", "The bands have a gap of 3.78 eV, against a gap of 2.67 eV in r²SCAN with spin–orbit coupling.", "Within 0.3 eV of their bottom, the conduction bands have minima at the zone-boundary point k = (0, 1, 0) (one valley), at Γ (one valley, 0.10 eV higher) and at the zone-boundary point k = (0, 0, 0.5) (one valley, 0.26 eV higher). Here k is in the reciprocal axes of the conventional cell. Valleys with a barrier of under 15 meV between them count as one.", "The highest power factor is sought among the dopings of 10¹⁷ to 10²¹ per cm³ that give the coefficient the carriers' own sign, and leave the Fermi level within 0.5 eV of the gap. At 300, 600 and 900 K it is still rising at one of those limits."], "on_the_method": {"known_error": "In our only tests with gaps over 1 eV in r²SCAN, on three oxides and TiCoSb, whose gaps reach 2.2 eV, it fell short of all 14 measured coefficients, typically by a third."}}, "run_times": {"this_property": ["r²SCAN+SOC single point with band energies, 3 runs (12 atoms, 60 k-points): from 6 s (bands at 12 k-points) to 14 s (bands at 97 k-points) on 16 vCPUs (AMD EPYC), summing to 32 s.", "r²SCAN+SOC single point with band energies (12 atoms, 60 k-points, bands at 4 k-points): 14 s on 4 vCPUs (AMD EPYC).", "Gaussian-process model of a hybrid's correction to the bands, 3 runs: 1 to 2 s each on 4 vCPUs (AMD EPYC), summing to 4 s.", "HSE06+SOC single point with band energies, 2 runs (12 atoms, 36 k-points, light settings): 72 s (bands at 13 k-points) and 97 s (bands at 18 k-points) on 16 vCPUs (AMD EPYC).", "BoltzTraP2, band interpolation and Boltzmann transport (12 atoms, 11 bands, 121 irreducible k-points): 6 s on 4 vCPUs (AMD EPYC).", "BoltzTraP2, band interpolation and search for valleys (12 atoms, 11 bands, 121 irreducible k-points): 3 s on 4 vCPUs (AMD EPYC).", "Together these used 55 vCPU-minutes."]}}